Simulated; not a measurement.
{"formula": "MnF3", "space_group": "P4/m", "property": "electric field gradients and quadrupole couplings", "method": {"name": "r²SCAN+U (U = 1.7 eV on Mn)", "program": "dft", "known_error": "In our tests on 74 crystals, none a known magnet or with a U, 83 quadrupole couplings lay typically 10% from the measured ones, but small ones can be far off, and in four salts with nearly degenerate d orbitals Fe's Mössbauer splittings were mostly 1.6 to 3 times too large."}, "notes": ["The gradients are for atoms at rest. Vzz is the tensor's principal value of largest size. A coupling is the size of eQVzz/h, for the isotope's tabulated quadrupole moment Q (Stone, IAEA, INDC(NDS)-0833, 2021). A site's number counts its element's sites in the structure's order.", "The gradients are those of the magnetic state, whose order, uneven filling of the orbitals or slight distortion can give a site a gradient or an asymmetry that the structure's symmetry forbids. Where it makes a site's atoms differ, the largest is given. An NQR line leaves out the hyperfine field of that order, which would split it.", "The remaining notes are on the crystal's structure and ground state.", "In our tests on five chlorides and bromides, the gap in r²SCAN with a U was up to 1.5 eV too narrow. We have tested no fluoride, whose gap may be several eV too narrow.", "r²SCAN+U can choose the wrong magnetic order, or give one to a crystal that really has none.", "With a U, an order of the d orbitals can distort a crystal far more than it really does."], "caution": "Some of these results are doubtful; see the notes after them.", "structure": {"cell": {"a": 12.418, "c": 3.824}, "sites": [["Mn", "2e", 0, 0.5, 0], ["Mn", "4j", 0.0769, 0.2076, 0], ["Mn", "4j", 0.2923, 0.4234, 0], ["F", "2f", 0, 0.5, 0.5], ["F", "4j", 0.0032, 0.6468, 0], ["F", "4j", 0.0563, 0.8554, 0], ["F", "4j", 0.1633, 0.4938, 0], ["F", "4j", 0.2077, 0.2769, 0], ["F", "4j", 0.3609, 0.5751, 0], ["F", "4k", 0.0777, 0.2081, 0.5], ["F", "4k", 0.2915, 0.4215, 0.5]], "relaxed_in": "r²SCAN+U (U = 1.7 eV on Mn)", "starting_structure": "a calculated one from the Materials Project"}, "values": {"sites": {"Mn1": {"Vzz_1e21_V_per_m2": 4.91, "asymmetry": 0.89, "Vzz_axis": "at right angles to c (towards a neighbouring F)", "isotope": "55Mn", "quadrupole_coupling_size_MHz": 39.2, "highest_NQR_line_MHz": 10.6}, "Mn2": {"Vzz_1e21_V_per_m2": 4.57, "asymmetry": 0.95, "Vzz_axis": "at right angles to c (towards a neighbouring F)", "isotope": "55Mn", "quadrupole_coupling_size_MHz": 36.4, "highest_NQR_line_MHz": 9.72}, "Mn3": {"Vzz_1e21_V_per_m2": -3.65, "asymmetry": 0.98, "isotope": "55Mn", "quadrupole_coupling_size_MHz": 29.1, "highest_NQR_line_MHz": 7.73}, "F1": {"Vzz_1e21_V_per_m2": 15.6, "asymmetry": 0.1}, "F2": {"Vzz_1e21_V_per_m2": 14.5, "asymmetry": 0.14}, "F3": {"Vzz_1e21_V_per_m2": 16.1, "asymmetry": 0.0}, "F4": {"Vzz_1e21_V_per_m2": 14.9, "asymmetry": 0.09}, "F5": {"Vzz_1e21_V_per_m2": 14.5, "asymmetry": 0.17}, "F6": {"Vzz_1e21_V_per_m2": 15.7, "asymmetry": 0.03}, "F7": {"Vzz_1e21_V_per_m2": 15.9, "asymmetry": 0.1}, "F8": {"Vzz_1e21_V_per_m2": 15.9, "asymmetry": 0.1}}}, "ground_state": {"method": "r²SCAN+U", "program": "dft", "energy_above_hull_meV_per_atom": 19, "magnetic_order": "ferromagnetic"}, "notes_on_the_results": {"notes": ["By Löwdin's projections, Mn1's d orbitals hold 4.83 electrons, and dxy + dx²−y² − (dxz + dyz)/2 − dz² is +0.40, with z along the axis of Vzz; Mn2's d orbitals hold 4.83 electrons, and dxy + dx²−y² − (dxz + dyz)/2 − dz² is +0.39, with z along the axis of Vzz; Mn3's d orbitals hold 4.83 electrons, and dxy + dx²−y² − (dxz + dyz)/2 − dz² is −0.40, with z along the axis of Vzz. These counts move charge from anions to cations, so they compare only between sites with like neighbours, and to about 0.03 electron. A positive imbalance makes Vzz more positive, but uneven p orbitals, which aren't counted, often outweigh it.", "Where the asymmetry is near 1, Vzz's sign and axis say little.", "The remaining notes are on the crystal's structure and ground state.", "The crystal's relaxation began in space group P4/mbm with 40 atoms in the primitive cell, and didn't keep that symmetry.", "The crystal lies 19 meV per atom above another structure of this formula, a measured one (COD 2310706) in space group C2/c.", "The electrons with a U may settle in several states, and this is the lowest that a search found in this cell."]}, "run_times": {"this_property": ["r²SCAN+U single point with electric field gradients (40 atoms, 144 k-points, spin-polarised): 4.0 min on 16 vCPUs (Intel Xeon).", "r²SCAN+U single point (40 atoms, 144 k-points, spin-polarised): 3.4 min on 16 vCPUs (Intel Xeon).", "Together these used 2.0 vCPU-hours."]}}